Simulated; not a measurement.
{"formula": "CaSi2", "space_group": "I4_1/amd", "property": "surface energy and work function", "of": {"face": "(0 0 1)", "terminations": ["Ca, with Si at 1.15 Å beneath it as cut", "Si, with Si at 1.09 Å beneath it as cut"]}, "method": {"name": "r²SCAN on a slab", "program": "dft", "known_error": "In our r²SCAN tests, work functions were 0.2 eV too low on average and up to 0.7 (37 faces of 16 crystals), and five elements' mean surface energies within 21% of measurement; compounds' are untested."}, "notes": ["The surface stress is rough: in our test on one face of a metal, it went from 0.8 to 1.9 N/m with the mesh and the thickness.", "The cut breaks 33.0 Ca–Si (3.09 to 3.22 Å) and 5.5 Si–Si (2.29 Å) bonds per nm², for the two new faces together.", "The slab's two sides differ, so its energy and stress are their means, and any pair of numbers is in the order of the terminations.", "The slab is bare and stoichiometric. A learned potential (PET-OMat) chose its cut and starting positions, from which r²SCAN relaxed it, with its middle held. A reconstruction may have been missed, and no other thickness was tried.", "The remaining notes are on the crystal's structure and ground state.", "A real form can lie above another if it is made at high pressure or temperature. DFT can also misrank two forms, as r²SCAN puts rutile above anatase, and hcp Co above bcc."], "structure": {"origin_choice": 2, "cell": {"a": 4.261, "c": 13.516}, "sites": [["Ca", "4a", 0, 0.75, 0.125], ["Si", "8e", 0, 0.25, 0.2902]], "relaxed_in": "r²SCAN", "starting_structure": "a calculated one from the Materials Project", "slab": {"atoms": 24, "thickness_A": 13.5, "surface_cell": {"a": 4.26, "b": 8.52, "gamma": 90.0}}}, "values": {"mean_surface_energy_J_per_m2": 1.1, "work_function_eV": [2.01, 5.1], "mean_tensile_surface_stress_averaged_over_directions_N_per_m": 2.5, "outer_atoms_move_out_from_slab_middle_A": [{"Ca": -0.22}, {"Si": 0.11}]}, "ground_state": {"method": "r²SCAN", "program": "dft", "energy_above_hull_meV_per_atom": 24, "magnetic_order": "none"}, "notes_on_the_results": {"notes": ["Relaxing forms new Si–Si bonds of 2.40 Å in place of severed ones, and doubles the face's cell.", "Another cut of this face gives 1.09 J/m², as the mean of its two sides.", "Another cut of this face gives 1.06 J/m².", "The remaining notes are on the crystal's structure and ground state.", "The crystal lies 24 meV per atom above another structure of this formula, one from the Materials Project in space group R-3m."]}, "run_times": {"this_property": ["The learned potential PET-OMat, first guess at the structure, which DFT may not use (6 atoms): 9 s on 4 vCPUs (AMD EPYC).", "The learned potential PET-OMat, screening and relaxations of candidate slabs, 3 runs (at most 112 atoms): from 30 s (1 face) to 2.4 min (12 faces) on 16 vCPUs (AMD EPYC), summing to 3.5 min.", "r²SCAN relaxation in a fixed cell, 5 runs (cell with vacuum): from 18 s (24 atoms, 36 k-points, 4 steps) to 32 s (24 atoms, 45 k-points, 6 steps) on 16 vCPUs (AMD EPYC), summing to 2.1 min.", "r²SCAN single point, 7 runs: from 14 s (12 atoms, 810 k-points) to 46 s (24 atoms, 104 k-points, cell with vacuum) on 16 vCPUs (AMD EPYC), summing to 3.1 min.", "r²SCAN single point, 2 runs (6 atoms): 49 s (1,728 k-points) and 54 s (1,664 k-points) on 4 vCPUs (AMD EPYC).", "Together these used 2.5 vCPU-hours.", "These runs were for 5 cuts of its faces together."]}}